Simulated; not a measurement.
{"formula": "LaCrRuO6", "space_group": "P-1", "property": "orbital make-up of the electronic states", "method": {"name": "r²SCAN+U (U = 1 eV on Cr), with Löwdin's projections of the states", "program": "our DFT code", "known_error": "In our tests on eleven compounds of Cr to Ni, VASP's U, which acts on other orbitals than our DFT code's, gave the d states 1 to 9 points more of the valence edge, in one made the lowest empty state another band's, and moved the d states' centre up by up to 0.4 eV and the anion's p down by up to 0.6 in the five where those were compared, while another choice of orbitals often changes a share by 10 to 60% of itself."}, "notes": ["Our DFT code projects the states on free atoms' orbitals, made orthogonal by Löwdin's method, and our own script averages over energy, so counts and shares are approximate.", "A shell's centre is the mean energy of the middle 80% of its filled states, over all its element's atoms, and its marks are the means around their 10% and 90% points. Its count includes its share of the bonds, so a formally empty shell has one too.", "What a shell has below the lowest energy that is counted, as in the 2s bands of N, O and F, is left out, so its count can be short.", "Energies are from the valence-band top, and states are counted down to −12 eV. A shell may have gaps between its marks, so its centre is a mean and needn't be a level. Weight in a distant band can pull a mark far out, and the centre too.", "The U lowers the filled states of the shell that it acts on and raises the empty ones, so these figures depend on its size.", "The shares of the highest filled and the lowest empty state are means over any states that are degenerate with them. Those within 0.3 eV can differ, since a flatter band nearby can outweigh that state.", "The rest of the states lies in shells that aren't named, such as most elements' outer s, or in no orbital, as between the atoms. Most metals' empty p shells aren't projected on, so their neighbours' counts and shares take in part of that weight.", "The d shell of La is wide enough to take in part of the neighbours' states, so its weight in the filled states can be too high.", "The f shell of La is empty in the free atom, so its count is mixed in from other states, and its weight in the filled states depends much on the projection.", "The remaining notes are on the crystal's structure and ground state.", "r²SCAN+U can choose the wrong magnetic order, or give one to a crystal that really has none.", "With a U, an order of the d orbitals can distort a crystal far more than it really does."], "caution": "The crystal's structure or ground state is in some doubt; see the notes after the results.", "values": {"filled_shells": {"La 5d": {"electrons_per_atom": 1.0, "centre_eV": -3.7, "lower_mark_eV": -6.0, "upper_mark_eV": -1.2}, "La 4f": {"electrons_per_atom": 0.2, "centre_eV": -2.53, "lower_mark_eV": -4.9, "upper_mark_eV": -0.5}, "Cr 3d": {"electrons_per_atom": 3.9, "centre_eV": -3.19, "lower_mark_eV": -5.7, "upper_mark_eV": -0.5}, "Ru 4d": {"electrons_per_atom": 5.5, "centre_eV": -4.26, "lower_mark_eV": -6.2, "upper_mark_eV": -0.5}, "O 2p": {"electrons_per_atom": 4.8, "centre_eV": -3.24, "lower_mark_eV": -5.7, "upper_mark_eV": -1.2}}, "shares_within_0.3_eV_of_the_valence_band_top_percent": {"O 2p": 50, "Ru 4d": 28, "Cr 3d": 16, "La 5d": 2, "La 4f": 1, "the rest": 3}, "shares_within_0.3_eV_of_the_conduction_band_bottom_percent": {"Cr 3d": 52, "O 2p": 31, "Ru 4d": 11, "La 5d": 1, "La 4f": 1, "the rest": 3}, "shares_of_the_highest_filled_state_percent": {"O 2p": 53, "Ru 4d": 28, "Cr 3d": 14, "La 4f": 1, "the rest": 3}, "shares_of_the_lowest_empty_state_percent": {"Cr 3d": 54, "O 2p": 29, "Ru 4d": 11, "La 5d": 3, "the rest": 3}}, "structure": {"cell": {"a": 5.066, "b": 5.084, "c": 10.365, "alpha": 90.19, "beta": 90.73, "gamma": 119.14}, "sites": [["La", "1a", 0, 0, 0], ["La", "1b", 0, 0, 0.5], ["Cr", "2i", 0.3308, 0.6723, 0.2507], ["Ru", "2i", 0.3314, 0.6711, 0.7502], ["O", "2i", 0.0062, 0.3729, 0.3544], ["O", "2i", 0.0085, 0.6226, 0.147], ["O", "2i", 0.3673, 0.3684, 0.65], ["O", "2i", 0.3704, 0.3721, 0.1491], ["O", "2i", 0.3726, 0.0033, 0.8556], ["O", "2i", 0.3779, 0.9903, 0.3533]], "relaxed_in": "r²SCAN+U (U = 1 eV on Cr)", "starting_structure": "a calculated one from the Open Quantum Materials Database"}, "ground_state": {"method": "r²SCAN+U", "program": "our DFT code", "energy_above_hull_meV_per_atom": 31, "magnetic_order": "antiferromagnetic", "kind_of_order_is_decided_in_this_method": false}, "notes_on_the_results": {"notes": ["The remaining notes are on the crystal's structure and ground state.", "The crystal's structure is within 0.1 Å of space group C2/c.", "The crystal's relaxation began in space group P-31c with 18 atoms in the primitive cell, and didn't keep that symmetry.", "The magnetic order is undecided, since the states that were compared may fill their orbitals differently.", "The electrons with a U may settle in several states, and this is the lowest that a search found in this cell.", "The crystal has moments on Ru, which has no U, and in our tests on such compounds the gap in r²SCAN+U was typically a third of HSE06's.", "The ground state leaves out spin–orbit coupling, which is strong on Ru, and can change or remove the moments, and with them the order and any gap."]}, "run_times": {"this_property": ["Our DFT code, r²SCAN+U single point with density of states (36 atoms, 72 k-points, 462-point k-mesh for the density of states, spin-polarised): 6.7 min on 16 vCPUs (AMD EPYC)."]}}